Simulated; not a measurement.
{"formula": "C3H12N12O2", "space_group": "P-1", "property": "effective masses", "method": {"name": "r²SCAN+rVV10 without spin–orbit coupling or phonons, as the bare bands' conductivity masses, averaged over each edge's carriers at 300 K", "program": "The DFT code and BoltzTraP2 26.3.1"}, "notes": ["A carrier's mass is the harmonic mean over directions.", "The distance to the next band is the least at one k-point, among the states within 0.1 eV of the edge.", "A density-of-states mass gives the effective density of states at 300 K, and can lie under the conductivity mass where a band isn't parabolic.", "Values are capped at 50 mₑ. A heavier mass is only rough, and the interpolation's noise can make it far too light.", "Coordinates of k are in the reciprocal axes of the conventional cell.", "The remaining notes are on the crystal's structure and ground state.", "In a crystal of molecules, the gap in r²SCAN+rVV10 was typically 35 to 45% narrower than by G₀W₀ in our tests."], "caution": "Some of these results are doubtful; see the notes after them.", "structure": {"cell": {"a": 6.708, "b": 7.832, "c": 10.4, "alpha": 102.53, "beta": 104.51, "gamma": 100.92}, "sites": [["C", "2i", 0.0343, 0.4931, 0.1843], ["C", "2i", 0.1746, 0.7158, 0.5054], ["C", "2i", 0.269, 0.0362, 0.6593], ["H", "2i", 0.0063, 0.6608, 0.4469], ["H", "2i", 0.0544, 0.746, 0.7725], ["H", "2i", 0.1861, 0.3732, 0.876], ["H", "2i", 0.2046, 0.7886, 0.0553], ["H", "2i", 0.2085, 0.6806, 0.603], ["H", "2i", 0.2085, 0.8711, 0.217], ["H", "2i", 0.2623, 0.2147, 0.1638], ["H", "2i", 0.2735, 0.6649, 0.4457], ["H", "2i", 0.3172, 0.2838, 0.335], ["H", "2i", 0.3404, 0.599, 0.1928], ["H", "2i", 0.3677, 0.4895, 0.7394], ["H", "2i", 0.4368, 0.6545, 0.8839], ["O", "2i", 0.2697, 0.0256, 0.9861], ["O", "2i", 0.4154, 0.2463, 0.9157], ["N", "2i", 0.0727, 0.3539, 0.232], ["N", "2i", 0.1411, 0.7643, 0.1305], ["N", "2i", 0.16, 0.4809, 0.8412], ["N", "2i", 0.1878, 0.6082, 0.162], ["N", "2i", 0.2299, 0.9113, 0.5369], ["N", "2i", 0.2325, 0.9741, 0.7657], ["N", "2i", 0.2739, 0.3197, 0.2456], ["N", "2i", 0.2608, -0.0024, 0.4428], ["N", "2i", 0.3085, 0.0863, 0.8911], ["N", "2i", 0.3135, 0.581, 0.7981], ["N", "2i", 0.3173, 0.1688, 0.5054], ["N", "2i", 0.3259, 0.2, 0.6397]], "relaxed_in": "r²SCAN+rVV10", "starting_structure": "a measured one from the Crystallography Open Database"}, "values": {"electron_mass_mₑ": 7.1, "electron_masses_by_direction_mₑ": {"at 12° from c": 3.3, "at 20° from the normal to the bc plane": 11, "at 3° from the normal to the ac plane": 32}, "electron_density_of_states_mass_mₑ": 5.8, "effective_density_of_conduction_states_at_300_K_per_cm3": 3.5e+20, "conduction_bottom_at": "zone-boundary point k = (0.5, −0.5, 0)", "distance_to_the_next_conduction_band_eV": 0.05, "hole_mass_mₑ": "over 50", "hole_masses_by_direction_mₑ": {"at 8° from b": 37, "at 9° from a": "over 50", "at 7° from the normal to the ab plane": "over 50"}, "hole_density_of_states_mass_mₑ": 19, "effective_density_of_valence_states_at_300_K_per_cm3": 2.1e+21, "valence_top_at": "near k = (0.28, 0.03, −0.29)", "distance_to_the_next_valence_band_eV": 0.04}, "ground_state": {"method": "r²SCAN+rVV10", "program": "dft", "energy_above_hull_meV_per_atom": 367, "magnetic_order": "none"}, "notes_on_the_results": {"notes": ["Holes, whose edge lies at a point near k = (0.28, 0.03, −0.29): 37.2 mₑ at 8° from b, 51 at 9° from a and 230 at 7° from the normal to the ab plane, with a harmonic mean of 59. Their density-of-states mass, with all bands and valleys, is 19.0 mₑ. At the edge's own wavevector, the next band lies 0.16 eV lower. Among the states within 0.1 eV of the edge, that vertical distance falls to about 0.04 eV.", "HSE06 puts the valence top at zone-boundary point k = (0.5, 0, −0.5), so the holes' masses may differ from these.", "The remaining notes are on the crystal's structure and ground state.", "Its volume ends 5% smaller than in the measured structure from which it began. The calculation leaves out thermal and zero-point expansion."], "on_the_method": {"known_error": "We have no test on crystals of molecules or on bands as narrow as its electrons' and holes', whose masses depend strongly on the functional, and whose real carriers often hop as small polarons."}}, "run_times": {"this_property": ["r²SCAN+rVV10 single point with band energies, 6 runs (58 atoms, 24 k-points): from 9 s (bands at 1 k-point) to 61 s (bands at 320 k-points) on 16 vCPUs, summing to 3.9 min.", "BoltzTraP2, band interpolation and Boltzmann transport (58 atoms, 9 bands, 431 irreducible k-points): 7 s on 4 vCPUs (AMD EPYC).", "Together these used 63 vCPU-minutes."]}}